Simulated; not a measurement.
{"formula": "ThPa2O7", "space_group": "R-3m", "property": "electric field gradients and quadrupole couplings", "method": {"name": "r²SCAN", "program": "dft", "known_error": "In our tests on 74 crystals, 83 quadrupole couplings of various elements lay typically 10% from the measured ones, and within 25% four times in five, though small ones can be far off."}, "notes": ["The gradients are for atoms at rest. Vzz is the tensor's principal value of largest size. A coupling is the size of eQVzz/h, for the isotope's tabulated quadrupole moment Q (Stone, IAEA, INDC(NDS)-0833, 2021). A site's number counts its element's sites in the structure's order. The gradients are calculated with harder PAW data than usual, which can change the gradients at elements other than Pa by about a tenth.", "Spin–orbit coupling is left out, which can move the gradients at and beside Th and Pa. In our tests it moved some heavy elements' by next to nothing, and Bi's in Bi₂Se₃ by over half.", "The remaining notes are on the crystal's structure and ground state.", "Few compounds of Pa have been made, so a missing competing phase is likelier than usual.", "Where empty 5f levels set the gap, that in r²SCAN can be far narrower than a hybrid functional's, and we haven't tested it against measurement.", "With spin–orbit coupling a gap in r²SCAN is usually too narrow, so it needn't be nearer the real one than the gap without."], "values": {"sites": {"Th": {"Vzz_1e21_V_per_m2": -4.89, "asymmetry": 0.0, "isotope": "229Th", "quadrupole_coupling_size_MHz": 368, "highest_NQR_line_MHz": 110}, "Pa": {"Vzz_1e21_V_per_m2": 2.54, "asymmetry": 0.0, "Vzz_axis": "along c (towards a neighbouring O)"}, "O1": {"Vzz_1e21_V_per_m2": 1.43, "asymmetry": 0.0, "isotope": "17O", "quadrupole_coupling_size_MHz": 0.884, "highest_NQR_line_MHz": 0.265}, "O2": {"Vzz_1e21_V_per_m2": 0.42, "asymmetry": 0.0, "isotope": "17O", "quadrupole_coupling_size_MHz": 0.26, "highest_NQR_line_MHz": 0.078}, "O3": {"Vzz_1e21_V_per_m2": -1.36, "asymmetry": 0.0, "isotope": "17O", "quadrupole_coupling_size_MHz": 0.845, "highest_NQR_line_MHz": 0.253}, "O4": {"Vzz_1e21_V_per_m2": 0.88, "asymmetry": 0.0, "isotope": "17O", "quadrupole_coupling_size_MHz": 0.547, "highest_NQR_line_MHz": 0.164}}}, "structure": {"cell": {"a": 3.891, "c": 31.831}, "sites": [["Th", "3a", 0, 0, 0], ["Pa", "6c", 0, 0, 0.4345], ["O", "3b", 0, 0, 0.5], ["O", "6c", 0, 0, 0.0754], ["O", "6c", 0, 0, 0.2207], ["O", "6c", 0, 0, 0.3599]], "relaxed_in": "r²SCAN", "starting_structure": "a calculated one from the Alexandria database"}, "ground_state": {"method": "r²SCAN", "program": "dft", "energy_above_hull_meV_per_atom": 8, "magnetic_order": "none"}, "run_times": {"this_property": ["r²SCAN single point with electric field gradients (10 atoms, 338 k-points, 800 eV cutoff): 46 s on 4 vCPUs (Intel Xeon)."]}}